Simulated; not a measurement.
{"formula": "C17H16Cl2FePdS2", "space_group": "P-1", "property": "electric field gradients and quadrupole couplings", "method": {"name": "r²SCAN+rVV10", "program": "dft", "known_error": "In our tests on 74 crystals, 83 quadrupole couplings of various elements lay typically 10% from the measured ones, and within 25% four times in five, though small ones can be far off."}, "notes": ["The gradients are for atoms at rest. Vzz is the tensor's principal value of largest size. A coupling is the size of eQVzz/h, for the isotope's tabulated quadrupole moment Q (Stone, IAEA, INDC(NDS)-0833, 2021). A site's number counts its element's sites in the structure's order.", "Our tests had no ²H. Where water or a CH₃, NH₃ or NH₄ group turns, a measured coupling is an average, and can be far smaller."], "caution": "Some of these results are doubtful; see the notes after them.", "values": {"sites": {"Fe": {"Vzz_1e21_V_per_m2": 11.6, "asymmetry": 0.16}, "Pd": {"Vzz_1e21_V_per_m2": null}, "C1": {"Vzz_1e21_V_per_m2": 3.01, "asymmetry": 0.13}, "C2": {"Vzz_1e21_V_per_m2": 2.21, "asymmetry": 0.41}, "C3": {"Vzz_1e21_V_per_m2": 2.88, "asymmetry": 0.21}, "C4": {"Vzz_1e21_V_per_m2": 1.89, "asymmetry": 0.72}, "C5": {"Vzz_1e21_V_per_m2": 1.86, "asymmetry": 0.56}, "C6": {"Vzz_1e21_V_per_m2": 2.22, "asymmetry": 0.35}, "C7": {"Vzz_1e21_V_per_m2": 3.43, "asymmetry": 0.04}, "C8": {"Vzz_1e21_V_per_m2": 1.66, "asymmetry": 0.88}, "C9": {"Vzz_1e21_V_per_m2": -2.67, "asymmetry": 0.23}, "C10": {"Vzz_1e21_V_per_m2": 2.31, "asymmetry": 0.38}, "C11": {"Vzz_1e21_V_per_m2": -1.52, "asymmetry": 0.95}, "C12": {"Vzz_1e21_V_per_m2": 2.98, "asymmetry": 0.14}, "C13": {"Vzz_1e21_V_per_m2": 2.2, "asymmetry": 0.39}, "C14": {"Vzz_1e21_V_per_m2": 1.99, "asymmetry": 0.61}, "C15": {"Vzz_1e21_V_per_m2": 2.83, "asymmetry": 0.22}, "C16": {"Vzz_1e21_V_per_m2": 3.23, "asymmetry": 0.2}, "C17": {"Vzz_1e21_V_per_m2": 1.91, "asymmetry": 0.58}, "H1": {"Vzz_1e21_V_per_m2": 2.98, "asymmetry": 0.05, "isotope": "2H", "quadrupole_coupling_size_MHz": 0.206, "highest_NQR_line_MHz": 0.157}, "H2": {"Vzz_1e21_V_per_m2": 2.87, "asymmetry": 0.07, "isotope": "2H", "quadrupole_coupling_size_MHz": 0.199, "highest_NQR_line_MHz": 0.152}, "H3": {"Vzz_1e21_V_per_m2": 2.94, "asymmetry": 0.06, "isotope": "2H", "quadrupole_coupling_size_MHz": 0.203, "highest_NQR_line_MHz": 0.156}, "H4": {"Vzz_1e21_V_per_m2": 2.82, "asymmetry": 0.04, "isotope": "2H", "quadrupole_coupling_size_MHz": 0.195, "highest_NQR_line_MHz": 0.149}, "H5": {"Vzz_1e21_V_per_m2": 2.86, "asymmetry": 0.05, "isotope": "2H", "quadrupole_coupling_size_MHz": 0.198, "highest_NQR_line_MHz": 0.151}, "H6": {"Vzz_1e21_V_per_m2": 2.88, "asymmetry": 0.04, "isotope": "2H", "quadrupole_coupling_size_MHz": 0.199, "highest_NQR_line_MHz": 0.151}, "H7": {"Vzz_1e21_V_per_m2": 2.88, "asymmetry": 0.06, "isotope": "2H", "quadrupole_coupling_size_MHz": 0.199, "highest_NQR_line_MHz": 0.152}, "H8": {"Vzz_1e21_V_per_m2": 2.74, "asymmetry": 0.02, "isotope": "2H", "quadrupole_coupling_size_MHz": 0.189, "highest_NQR_line_MHz": 0.143}, "H9": {"Vzz_1e21_V_per_m2": 2.89, "asymmetry": 0.04, "isotope": "2H", "quadrupole_coupling_size_MHz": 0.2, "highest_NQR_line_MHz": 0.152}, "H10": {"Vzz_1e21_V_per_m2": 3.0, "asymmetry": 0.04, "isotope": "2H", "quadrupole_coupling_size_MHz": 0.207, "highest_NQR_line_MHz": 0.157}, "H11": {"Vzz_1e21_V_per_m2": 2.72, "asymmetry": 0.04, "isotope": "2H", "quadrupole_coupling_size_MHz": 0.188, "highest_NQR_line_MHz": 0.143}, "H12": {"Vzz_1e21_V_per_m2": 2.95, "asymmetry": 0.04, "isotope": "2H", "quadrupole_coupling_size_MHz": 0.204, "highest_NQR_line_MHz": 0.155}, "H13": {"Vzz_1e21_V_per_m2": 2.89, "asymmetry": 0.05, "isotope": "2H", "quadrupole_coupling_size_MHz": 0.2, "highest_NQR_line_MHz": 0.152}, "H14": {"Vzz_1e21_V_per_m2": 2.77, "asymmetry": 0.04, "isotope": "2H", "quadrupole_coupling_size_MHz": 0.192, "highest_NQR_line_MHz": 0.146}, "H15": {"Vzz_1e21_V_per_m2": 2.77, "asymmetry": 0.07, "isotope": "2H", "quadrupole_coupling_size_MHz": 0.191, "highest_NQR_line_MHz": 0.147}, "H16": {"Vzz_1e21_V_per_m2": 2.96, "asymmetry": 0.05, "isotope": "2H", "quadrupole_coupling_size_MHz": 0.205, "highest_NQR_line_MHz": 0.156}, "S1": {"Vzz_1e21_V_per_m2": -18.9, "asymmetry": 0.63, "isotope": "33S", "quadrupole_coupling_size_MHz": 31.7, "highest_NQR_line_MHz": 16.9}, "S2": {"Vzz_1e21_V_per_m2": -18.6, "asymmetry": 0.63, "isotope": "33S", "quadrupole_coupling_size_MHz": 31.2, "highest_NQR_line_MHz": 16.6}, "Cl1": {"Vzz_1e21_V_per_m2": 18.9, "asymmetry": 0.2, "Vzz_axis": "towards a neighbouring Pd", "isotope": "35Cl", "quadrupole_coupling_size_MHz": 37.4, "highest_NQR_line_MHz": 18.8}, "Cl2": {"Vzz_1e21_V_per_m2": 19.6, "asymmetry": 0.21, "Vzz_axis": "towards a neighbouring Pd", "isotope": "35Cl", "quadrupole_coupling_size_MHz": 38.8, "highest_NQR_line_MHz": 19.6}}}, "structure": {"cell": {"a": 5.806, "b": 8.519, "c": 17.538, "alpha": 91.56, "beta": 95.37, "gamma": 102.8}, "sites": [["Fe", "2i", 0.1742, 0.1126, 0.1979], ["Pd", "2i", 0.0626, 0.6691, 0.2194], ["C", "2i", 0.0155, 0.2292, 0.4828], ["C", "2i", 0.0372, 0.7941, 0.7355], ["C", "2i", 0.0232, 0.8231, 0.4441], ["C", "2i", 0.0554, 0.961, 0.7234], ["C", "2i", 0.0399, 0.9757, 0.1004], ["C", "2i", 0.0489, 0.1411, 0.0875], ["C", "2i", 0.1299, 0.6809, 0.5544], ["C", "2i", 0.1794, 0.0211, 0.3021], ["C", "2i", 0.212, 0.786, 0.4096], ["C", "2i", 0.2044, 0.2896, 0.2818], ["C", "2i", 0.2775, 0.9628, 0.1246], ["C", "2i", 0.3192, 0.6461, 0.5194], ["C", "2i", 0.2882, 0.2298, 0.104], ["C", "2i", 0.3403, 0.1763, 0.3051], ["C", "2i", 0.3622, 0.6988, 0.4468], ["C", "2i", 0.3713, 0.6926, 0.0579], ["C", "2i", 0.4316, 0.1202, 0.1267], ["H", "2i", 0.0996, 0.8063, 0.9292], ["H", "2i", 0.0916, 0.1089, 0.5855], ["H", "2i", 0.1142, 0.1234, 0.9054], ["H", "2i", 0.0954, 0.6357, 0.6102], ["H", "2i", 0.1618, 0.201, 0.4551], ["H", "2i", 0.1782, 0.7371, 0.7562], ["H", "2i", 0.2119, 0.0581, 0.7328], ["H", "2i", 0.1905, 0.6426, 0.0329], ["H", "2i", 0.2748, 0.4165, 0.2751], ["H", "2i", 0.3494, 0.3587, 0.1029], ["H", "2i", 0.4716, 0.5993, 0.066], ["H", "2i", 0.3802, 0.8508, 0.8559], ["H", "2i", 0.4339, 0.5782, 0.5493], ["H", "2i", 0.4654, 0.7847, 0.0229], ["H", "2i", 0.5099, 0.6735, 0.4187], ["H", "2i", 0.471, 0.7998, 0.6787], ["S", "2i", 0.2797, 0.843, 0.3163], ["S", "2i", 0.3736, 0.788, 0.1512], ["Cl", "2i", 0.1381, 0.4947, 0.8844], ["Cl", "2i", 0.252, 0.4198, 0.7087]], "relaxed_in": "r²SCAN+rVV10", "starting_structure": "a measured one from the Crystallography Open Database"}, "ground_state": {"method": "r²SCAN+rVV10", "program": "dft", "energy_above_hull_meV_per_atom": 202, "magnetic_order": "none"}, "notes_on_the_results": {"notes": ["In 10²¹ V/m², Vzz comes out as −10.6 (asymmetry 0.22) at Pd. That isn't given as a value, since it's what is left of large parts that cancel, on which our codes have disagreed.", "By Löwdin's projections, Cl1's p orbital along the axis of Vzz holds 1.64 electrons, and the two across it 1.96 each on average; Cl2's p orbital along the axis of Vzz holds 1.63 electrons, and the two across it 1.96 each on average. These counts move charge from anions to cations, so they compare only between sites with like neighbours, and to about 0.03 electron. In our tests such counts followed large changes of a gradient, but not always those of about 10%.", "Where the asymmetry is near 1, Vzz's sign and axis say little.", "The remaining notes are on the crystal's structure and ground state.", "Its volume ends 5% smaller than in the measured structure from which it began. The calculation leaves out thermal and zero-point expansion.", "In our tests on crystals of molecules, so narrow a gap in r²SCAN+rVV10 was typically 40 to 50% narrower than HSE06's."]}, "run_times": {"this_property": ["r²SCAN+rVV10 single point with electric field gradients (78 atoms, 56 k-points): 28 s on 16 vCPUs (AMD EPYC).", "r²SCAN+rVV10 single point (78 atoms, 56 k-points): 41 s on 16 vCPUs (AMD EPYC).", "Together these used 18 vCPU-minutes."]}}